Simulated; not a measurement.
{"formula": "Pb4ZrTi3O12", "space_group": "I4mm", "property": "point defect", "of": {"defect": "Pb on Zr's site"}, "method": {"name": "r²SCAN supercell at one k-point, searched from several starting structures in PBEsol, relaxed in VASP, given its energies by single points in our DFT code, corrected for its size, and set against HSE06's band edges", "program": "VASP 6.6.1 for the supercells' structures, with our DFT code for their energies, our DFT code for the band edges and the permittivity, and pydefect 0.10.1 for the correction", "known_error": "This sort of defect wasn't checked systematically, but donors' levels deeper than 0.1 eV were 0.4 eV from measured ones on average, and anion vacancies' 0.6 eV; formation energies were 0.5 eV off for Schottky and Frenkel pairs, nearly all in halides, and a like calculation of neutral oxygen vacancies was 0.8 eV off. All those tests but the oxygen vacancies' had VASP's energies for the supercells, and not our DFT code's. The cells weren't relaxed again in our DFT code, which would usually change the energies only slightly. A capture's relaxation and emission peak are more sensitive to that."}, "notes": ["Charges from +2 to −2 were calculated, in a supercell of 80 atoms whose images lie 11.1 Å apart. There, at one mean-value k-point, away from Γ, VASP relaxed 16 defect structures with PBEsol, and then, with r²SCAN, the best at each charge that the defect held. A relaxation stops, often at its first step in the second functional, once it is predicted to gain under 4 meV more in the first or 8 meV in the second, and that gain is counted. One that runs out of steps may have up to 50 meV left. The size correction (after Kumagai and Oba) uses a static permittivity of 20 to 99 by axis.", "An electron that might trap itself beside it wasn't sought. Only the nearest neighbours are listed, so longer bonds may be left out. In such a compound of Pb and Ti, HSE06's gap may be too wide as well as too narrow, and the levels' depths err with it. The edges' error also passes into the formation energies of charged states, and of those with a shallow or localised carrier.", "The remaining notes are on the crystal's structure and ground state.", "The gap in r²SCAN is typically 20 to 30% too narrow, by our tests."], "caution": "Some of these results are doubtful; see the notes after them.", "structure": {"cell": {"a": 7.869, "c": 8.669}, "sites": [["Pb", "8c", 0.241, 0.241, 0], ["Zr", "2a", 0, 0, 0.2853], ["Ti", "2a", 0, 0, 0.7703], ["Ti", "4b", 0, 0.5, 0.2744], ["O", "2a", 0, 0, 0.0594], ["O", "2a", 0, 0, 0.5675], ["O", "4b", 0, 0.5, 0.0734], ["O", "8d", 0.2482, 0, 0.8185], ["O", "8d", 0.2601, 0, 0.3261]], "relaxed_in": "r²SCAN", "starting_structure": "an ordered model of a disordered alloy, made by putting other elements into a structure from the Materials Project or the Crystallography Open Database and relaxing it with the learned potential PET-OMat"}, "values": {"host_band_gap_eV": 3.33, "stable_charges": [0, -2], "transition_levels": [{"charges": "0/-2", "above_valence_band_eV": 1.87, "below_conduction_band_eV": 1.46}], "formation_energy_with_fermi_level_at_valence_band_top_eV": {"0": 0.84, "-1": 2.91, "-2": 4.58}, "formation_energy_with_fermi_level_in_mid_gap_eV": 0.84, "growth_for_these_energies": {"favours_the_defect": "most", "chemical_potentials_from_elements_at_0_K_eV": {"Pb": -1.4, "Zr": -9.03}, "in_equilibrium_with": ["the phases into which the crystal would decompose, in its place", "O₂ gas at 1000 K and 1 bar", "solid PbO from the Materials Project", "solid PbTiO₃ from the Materials Project"]}, "opposite_growth": {"chemical_potentials_from_elements_at_0_K_eV": {"Pb": 0.0, "Zr": -6.24}, "in_equilibrium_with": ["the phases into which the crystal would decompose, in its place", "elemental Pb", "solid ZrO₂ from the Materials Project", "solid PbTiO₃ from the Materials Project"], "adds_to_formation_energy_eV": 1.4}, "capture_of_a_carrier": {"charge_before": -2, "captures": "hole", "zero_phonon_line_eV": 1.67, "relaxation_energy_eV": 0.8, "mean_phonon_energy_meV": 70, "huang_rhys_factor": 11.3, "classical_barrier_to_nonradiative_capture_eV": 0.24, "emission_peak_if_radiative_eV": 0.87, "emission_width_at_300_K_eV": 0.6}}, "ground_state": {"method": "r²SCAN", "program": "our DFT code", "energy_above_hull_meV_per_atom": 17, "magnetic_order": "none"}, "notes_on_the_results": {"notes": ["Aligned by the mean electrostatic potential, HSE06's valence-band top lies 0.39 eV below r²SCAN's, and its conduction-band bottom 0.53 eV above r²SCAN's, whose gap is 2.41 eV with the supercell's settings. These values leave out spin–orbit coupling, which narrows the ground state's gap by 0.02 eV. Unless it is said below, a deep level stays put while those edges move, so its depth changes by that edge's shift.", "The formation energies and levels are from single points in our DFT code with r²SCAN, at the same k-point, on the structures that VASP relaxed: the perfect cell's and the defect's at charges of +2, +1, 0, −1 and −2. The elements' energies are our DFT code's too, as the chemical potentials are. The structures, the spins, the orbitals that decide which states count and the relaxation that follows a capture are VASP's. So are r²SCAN's own gap and band edges above.", "The level (0/−2) takes more than one electron at once (negative U), and there the charge −1 lies 0.20 eV higher.", "At a charge of 0, it has 6 O at 2.07 to 2.45 Å, where Zr had 6 O at 1.96 to 2.45 Å. At a charge of −2, it has 5 O at 2.27 to 2.32 Å, where Zr had 5 O at 1.96 to 2.08 Å.", "These energies put the crystal 17 meV per atom above its competing phases of other formulas, which is within the functional's error, so it is taken as level with them, which narrows the chemical potentials' range or fixes them.", "At a charge of −2 the defect can capture a hole from the valence-band top, which frees 1.67 eV. The atoms then move, by 2.6 amu^½ Å in mass-weighted distance, and give 0.80 eV to phonons, so the emission peaks at 0.87 eV. Of that relaxation, 0.26 eV is the correction for the cell's size, mostly for the ions' polarisation beyond it. The motion and its forces are only those within the cell. By the forces that set off that motion, the phonons' mean energy is 70 meV, and so the Huang–Rhys factor is 11. That makes the band 0.56 eV wide at half its height in the cold, and 0.60 eV at 300 K. The two states' parabolas cross 0.24 eV up, which is the classical barrier to capture without light. Any error in HSE06's gap passes into these energies. This capture is at the level (−1/−2), 1.67 eV above the valence-band top and 1.66 eV below the conduction-band bottom. That isn't among the levels above, since the state at a charge of −1 misses being stable by 0.20 eV where it comes nearest. In that state, with one unpaired electron and 42% of the atoms' spin on one Pb and one O, it has 5 O at 2.16 to 2.22 Å, where Zr had 5 O at 1.96 to 2.08 Å. Stiff modes rule the phonons' mean energy, so the Huang–Rhys factor is a lower bound. In our tests in GaN, this method's emission peaks were 0.15 to 0.9 eV too low.", "With the Fermi level at the valence-band top, the formation energy is 2.24 eV at a charge of +2 and 3.31 eV at +1. By these runs those charges are never stable, and in a larger cell the defect may not keep them.", "O₂ is taken as no richer than at 1000 K and 1 bar, and all else is at 0 K. With the Fermi level less than 1.04 eV below the conduction-band bottom its energy is below zero, so it would form until it had pushed the Fermi level back."]}, "run_times": {"this_property": ["Our DFT code, r²SCAN single point, 7 runs: from 10 s (20 atoms, 32 k-points) to 2.7 min (80 atoms, 1 k-point, spin-polarised, charged cell) on 4 vCPUs, summing to 8.4 min.", "Our DFT code, HSE06 single point (20 atoms, 32 k-points): 41 s on 16 vCPUs (AMD EPYC).", "Our DFT code, r²SCAN single point with band energies (20 atoms, 4×4×4 k-mesh, bands at 4 k-points): 15 s on 4 vCPUs (AMD EPYC).", "Our DFT code, r²SCAN DFPT Γ-point phonons, permittivity and Born charges with their ground state (20 atoms, 75 k-points, 75-point k-mesh for the density and further k-points of its own for the field's response): 69 s on 16 vCPUs (AMD EPYC).", "Our DFT code, r²SCAN DFPT Γ-point phonons with their ground state (20 atoms, 6×6×6 k-mesh): 2.3 min on 16 vCPUs (AMD EPYC).", "pydefect, finite-size charge corrections, 23 runs: 2 to 6 s each on 4 vCPUs, summing to 67 s.", "Its runs, timed or not, include those on the perfect crystal, and any on an element, but not those behind its hull of competing phases."]}}